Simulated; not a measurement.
{"formula": "Ag", "space_group": "Fm-3m", "property": "optical response and colour of a metal", "method": {"name": "r²SCAN", "program": "dft", "known_error": "In our tests on 21 metals, its reflectance near 633 nm missed the measured one by 4 percentage points in the median, but by 19 to 28 in copper, TiN and AuAl₂, and in an earlier test by 38 in VN."}, "notes": ["The spectrum is that of independent particles, without local fields or spin–orbit coupling. The free electrons' damping isn't calculated, but taken as 0.1 eV. The transitions between bands are smeared by 0.1 eV, and their lifetimes, which would smooth peaks and dips, are left out.", "A reflectance is a flat surface's at normal incidence, and the colour is that of its mirror reflection in daylight. They and ε are means over polarisations. The film is free-standing and has that mean ε, and the sunlight is AM1.5G. The sphere is far smaller than the wavelength, and a value for a range is a mean over photon energy.", "r²SCAN puts the filled d bands of Ag too high, so any transitions from them begin too low, in a true metal by some tenths of an eV.", "The lowest plasmon is taken as the first energy at which ε₁ rises through zero with an ε₂ under 2, or under 5 if that zero is sharp. The strongest peak of energy loss can lie far higher."], "structure": {"cell": {"a": 4.105}, "sites": [["Ag", "4a", 0, 0, 0]], "relaxed_in": "r²SCAN", "starting_structure": "a calculated one from the Open Quantum Materials Database"}, "values": {"unscreened_plasma_energy_of_free_electrons_eV": 9.33, "lowest_plasmon_eV": 3.25, "interband_onset_eV": 3.31, "width_of_clear_window_above_plasmon_eV": 0.05, "reflectance_percent": {"450 nm": 95, "550 nm": 97, "633 nm": 97, "650 nm": 97}, "permittivity_at_633_nm": {"ε1": -18, "ε2": 1.2}, "interband_ε2": {"0.5 eV": 0.0, "0.75 eV": 0.0, "1 eV": 0.0, "1.25 eV": 0.0, "1.5 eV": 0.0, "2 eV": 0.0, "3 eV": 0.0, "5 eV": 4.3}, "plasmonic_quality_−ε1/ε2_at_633_nm": 15, "colour_CIELAB": {"L*": 99, "a*": 0, "b*": 1, "C*": 1}, "sunlight_absorbed_by_an_opaque_piece_percent": 6, "daylight_through_a_10_nm_film_percent": 60, "absorption_of_a_small_sphere_in_water_um2_per_um3": {"400 to 700 nm": 70, "700 to 1350 nm": 0.37}, "mean_interband_ε2_from_800_to_2500_nm": 0.0}, "measured": ["The measured plasma energy is 9.01 eV, from infrared optical properties (assessed by Ordal et al., Applied Optics, 1985).", "Measured: plasma energy 9 eV (approximate, Drude plasma energy).", "Measured: plasma energy 8.9 eV (Drude fit to optical data)."], "ground_state": {"method": "r²SCAN", "program": "dft", "energy_above_hull_meV_per_atom": 0, "magnetic_order": "none"}, "notes_on_the_results": {"notes": ["With the transitions between bands, the lowest plasmon lies at 3.25 eV, where the mean ε₁ rises through zero and ε₂, with the free electrons' part, is 0.80.", "Up to 8 eV, the mean ε₂ of the transitions between bands has a local peak of 5.8 at 3.9 eV. It first reaches 1 at 3.31 eV. It stays under 1 from the plasmon up to 3.31 eV, which is a clear window of 0.05 eV, less than the transitions are smeared by.", "Between 0.5 and 5 eV, a small sphere of it in water absorbs with its most prominent peak at 2.95 eV, where its cross-section for each volume is 934 μm² per μm³ and ε is −3.5 + 0.34i. The sphere's plasmon needs ε₁ near −3.5 and a small ε₂.", "The remaining notes are on the crystal's structure and ground state.", "The crystal's relaxation began in space group I4/mmm with 1 atom in the primitive cell, and ended within 0.03 Å of the higher symmetry of space group Fm-3m."]}, "run_times": {"this_property": ["r²SCAN single point with independent-particle optics (1 atom, 15×15×15 k-mesh, 17 bands, k·p interpolation between the k-points): 18 s on 4 vCPUs (AMD EPYC)."]}}